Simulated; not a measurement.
{"formula": "UMo5O16", "space_group": "P2", "property": "orbital make-up of the electronic states", "method": {"name": "r²SCAN+U (U = 1 eV on uranium and 2.7 eV on Mo), with Löwdin's projections of the states", "program": "dft", "known_error": "We haven't tested it with a U on an f shell, and without a U another choice of orbitals often changes a share by 10 to 60% of itself, and typically moves a centre by 0.1 eV, or by 0.3 for an early metal's d and 0.7 for a metal's p."}, "notes": ["The DFT code projects the states on free atoms' orbitals, made orthogonal by Löwdin's method, and our own script averages over energy, so counts and shares are approximate.", "A shell's centre is the mean energy of the middle 80% of its filled states, over all its element's atoms, and its marks are the means around their 10% and 90% points. Its count includes its share of the bonds, so a formally empty shell has one too.", "What a shell has below the lowest energy that is counted, as in the 2s bands of N, O and F, is left out, so its count can be short.", "Energies are from the valence-band top, and states are counted down to −12 eV. A shell may have gaps between its marks, so its centre is a mean and needn't be a level. Weight in a distant band can pull a mark far out, and the centre too.", "The U lowers the filled states of the shell that it acts on and raises the empty ones, so these figures depend on its size.", "In reality the 5f states of U are much changed by spin–orbit coupling and by correlation, which are left out, so their figures are only a rough guide.", "The shares of the highest filled and the lowest empty state are means over any states that are degenerate with them. Those within 0.3 eV can differ, since a flatter band nearby can outweigh that state.", "The rest of the states lies in shells that aren't named, such as most elements' outer s, or in no orbital, as between the atoms. Most metals' empty p shells aren't projected on, so their neighbours' counts and shares take in part of that weight.", "The d shell of U is wide enough to take in part of the neighbours' states, so its weight in the filled states can be too high.", "The remaining notes are on the crystal's structure and ground state.", "The ground state's moments on uranium are the spins alone, without the orbital moments that spin–orbit coupling brings. The real moments on uranium, and their order, may be quite different, or they may vanish.", "The gap in r²SCAN+U may be too narrow, but a U on Mo or W can also open a gap in a crystal that is really a metal.", "r²SCAN+U can choose the wrong magnetic order, or give one to a crystal that really has none."], "caution": "The crystal's structure or ground state is in some doubt; see the notes after the results.", "structure": {"cell": {"a": 7.201, "b": 4.122, "c": 9.889, "beta": 91.48}, "sites": [["U", "1a", 0, 0.002, 0], ["Mo", "1c", 0.5, 0.1079, 0], ["Mo", "2e", 0.2541, 0.1007, 0.3224], ["Mo", "2e", 0.2431, 0.9016, 0.6857], ["O", "1a", 0, 0.5019, 0], ["O", "1c", 0.5, 0.52, 0], ["O", "2e", 0.0062, 1.0015, 0.2472], ["O", "2e", 0.1905, 1.0106, 0.4948], ["O", "2e", 0.2525, 0.5141, 0.3173], ["O", "2e", 0.2407, 0.4908, 0.6813], ["O", "2e", 0.2876, 0.0204, 0.1213], ["O", "2e", 0.2873, -0.0001, 0.8774], ["O", "2e", 0.501, 0.0124, 0.3463]], "relaxed_in": "r²SCAN+U (U = 1 eV on uranium and 2.7 eV on Mo)", "starting_structure": "a measured one from the Crystallography Open Database"}, "values": {"filled_shells": {"U 6d": {"electrons_per_atom": 1.4, "centre_eV": -4.54, "lower_mark_eV": -6.5, "upper_mark_eV": -2.7}, "U 5f": {"electrons_per_atom": 2.4, "centre_eV": -2.23, "lower_mark_eV": -4.3, "upper_mark_eV": -0.7}, "Mo 4d": {"electrons_per_atom": 3.4, "centre_eV": -5.02, "lower_mark_eV": -6.8, "upper_mark_eV": -1.5}, "O 2p": {"electrons_per_atom": 4.7, "centre_eV": -3.8, "lower_mark_eV": -6.3, "upper_mark_eV": -2.0}}, "shares_within_0.3_eV_of_the_valence_band_top_percent": {"Mo 4d": 61, "O 2p": 31, "U 5f": 3, "U 6d": 1, "the rest": 3}, "shares_within_0.3_eV_of_the_conduction_band_bottom_percent": {"U 5f": 88, "O 2p": 7, "Mo 4d": 4, "the rest": 1}, "shares_of_the_highest_filled_state_percent": {"Mo 4d": 60, "O 2p": 33, "U 5f": 5, "the rest": 2}, "shares_of_the_lowest_empty_state_percent": {"U 5f": 87, "O 2p": 7, "Mo 4d": 5, "the rest": 1}}, "ground_state": {"method": "r²SCAN+U", "program": "dft", "energy_above_hull_meV_per_atom": 0, "magnetic_order": "antiferromagnetic"}, "notes_on_the_results": {"notes": ["The remaining notes are on the crystal's structure and ground state.", "The electrons with a U may settle in several states, and this is the lowest that a search found in this cell."]}, "run_times": {"this_property": ["r²SCAN+U single point with density of states (44 atoms, 4×4×4 k-mesh, 8×8×8 k-mesh for the density of states, spin-polarised): 8.8 min on 16 vCPUs (AMD EPYC)."]}}